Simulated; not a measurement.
{"formula": "CuSO3", "space_group": "C2/m", "property": "effective masses", "method": {"name": "r²SCAN+rVV10 without spin–orbit coupling or phonons, as the bare bands' conductivity masses, averaged over each edge's carriers at 300 K", "program": "The DFT code and BoltzTraP2 26.3.1"}, "notes": ["The layers lie in the ab plane.", "A carrier's mass is the harmonic mean over directions.", "The distance to the next band is the least at one k-point, among the states within 0.1 eV of the edge.", "The moments are held in their order, which a real crystal may have lost at 300 K. Another order, even of nearly the same energy, can halve or double a heavy mass.", "The remaining notes are on the crystal's structure and ground state.", "r²SCAN binds monovalent Cu in oxides too weakly against divalent Cu and the metal, by about 0.1 eV for each Cu atom in our test against measurement. So it makes Cu₂O unstable against CuO and Cu, though the real one is stable.", "Without a U, the gap in r²SCAN+rVV10 of a compound with moments on an open d shell can be several times too narrow.", "r²SCAN+rVV10 can choose the wrong magnetic order, or give one to a crystal that really has none."], "caution": "Some of these results are doubtful; see the notes after them.", "structure": {"cell": {"a": 6.295, "b": 6.989, "c": 6.682, "beta": 116.52}, "sites": [["Cu", "4e", 0.25, 0.25, 0], ["S", "4i", 0.1776, 0, 0.3293], ["O", "4i", 0.2676, 0, 0.1384], ["O", "8j", 0.0236, 0.1781, 0.2715]], "relaxed_in": "r²SCAN+rVV10", "starting_structure": "a calculated one from the Alexandria database"}, "values": {"electron_mass_mₑ": 6.2, "electron_masses_by_direction_mₑ": {"along b": 3.8, "along [101]": 5.9, "at 4° from [10−1]": 20}, "electron_mass_within_layers_mₑ": 5.8, "electron_density_of_states_mass_mₑ": 9.5, "effective_density_of_conduction_states_at_300_K_per_cm3": 7.3e+20, "distance_to_the_next_conduction_band_of_its_spin_eV": 0.01, "hole_mass_mₑ": 2.8, "hole_masses_by_direction_mₑ": {"at 4° from a": 1.4, "along b": 3.4, "at 4° from the normal to the ab plane": 28}, "hole_mass_within_layers_mₑ": 2.0, "hole_density_of_states_mass_mₑ": 4.1, "effective_density_of_valence_states_at_300_K_per_cm3": 2.1e+20, "distance_to_the_next_valence_band_of_its_spin_eV": 0.31}, "ground_state": {"method": "r²SCAN+rVV10", "program": "dft", "energy_above_hull_meV_per_atom": 148, "magnetic_order": "antiferromagnetic"}, "notes_on_the_results": {"notes": ["The gap of these bands, 1.12 eV, is well under HSE06's, 2.77, but HSE06 can overstate the gaps of such compounds, so either may be the nearer.", "The magnetic cell is twice as large as the crystal's primitive cell. That folds the bands, so the next band can be the same one, brought from another wavevector.", "The remaining notes are on the crystal's structure and ground state.", "Another structure of this formula, one built by analogy in space group Pnma, lies 21 meV per atom below the crystal."], "on_the_method": {"known_error": "We have no test on magnets or on bands as narrow as its electrons', whose masses depend strongly on the functional, and whose real carriers often hop as small polarons."}}, "run_times": {"this_property": ["r²SCAN+rVV10 single point with band energies, 6 runs (20 atoms, 144 k-points, spin-polarised): from 15 s (bands at 1 k-point) to 61 s (bands at 320 k-points) on 16 vCPUs (AMD EPYC), summing to 3.6 min.", "BoltzTraP2, band interpolation and Boltzmann transport (20 atoms, 8 bands, 578 irreducible k-points): 7 s on 4 vCPUs (AMD EPYC).", "Together these used 58 vCPU-minutes."]}}